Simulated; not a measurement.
{"formula": "C10H8N2Se", "space_group": "P-1", "property": "electric field gradients and quadrupole couplings", "method": {"name": "r²SCAN+rVV10", "program": "dft", "known_error": "In our tests on 74 crystals, 83 quadrupole couplings of various elements lay typically 10% from the measured ones, and within 25% four times in five, though small ones can be far off."}, "notes": ["The gradients are for atoms at rest. Vzz is the tensor's principal value of largest size. A coupling is the size of eQVzz/h, for the isotope's tabulated quadrupole moment Q (Stone, IAEA, INDC(NDS)-0833, 2021). A site's number counts its element's sites in the structure's order.", "Our tests had no ²H, and no ¹⁴N in a molecule. Where water or a CH₃, NH₃ or NH₄ group turns, a measured coupling is an average, and can be far smaller.", "The remaining notes are on the crystal's structure and ground state.", "In a crystal of molecules, the gap in r²SCAN+rVV10 was typically 35 to 45% narrower than by G₀W₀ in our tests."], "values": {"sites": {"C1": {"Vzz_1e21_V_per_m2": 2.59, "asymmetry": 0.19}, "C2": {"Vzz_1e21_V_per_m2": 3.41, "asymmetry": 0.58}, "C3": {"Vzz_1e21_V_per_m2": 2.98, "asymmetry": 0.48}, "C4": {"Vzz_1e21_V_per_m2": 2.48, "asymmetry": 0.19}, "C5": {"Vzz_1e21_V_per_m2": 3.21, "asymmetry": 0.55}, "C6": {"Vzz_1e21_V_per_m2": -3.01, "asymmetry": 0.42}, "C7": {"Vzz_1e21_V_per_m2": 2.8, "asymmetry": 0.17}, "C8": {"Vzz_1e21_V_per_m2": -3.03, "asymmetry": 0.54}, "C9": {"Vzz_1e21_V_per_m2": 3.38, "asymmetry": 0.61}, "C10": {"Vzz_1e21_V_per_m2": 2.48, "asymmetry": 0.23}, "H1": {"Vzz_1e21_V_per_m2": 2.76, "asymmetry": 0.07, "isotope": "2H", "quadrupole_coupling_size_MHz": 0.191, "highest_NQR_line_MHz": 0.146}, "H2": {"Vzz_1e21_V_per_m2": 2.86, "asymmetry": 0.06, "isotope": "2H", "quadrupole_coupling_size_MHz": 0.197, "highest_NQR_line_MHz": 0.151}, "H3": {"Vzz_1e21_V_per_m2": 2.62, "asymmetry": 0.08, "isotope": "2H", "quadrupole_coupling_size_MHz": 0.181, "highest_NQR_line_MHz": 0.139}, "H4": {"Vzz_1e21_V_per_m2": 2.89, "asymmetry": 0.07, "isotope": "2H", "quadrupole_coupling_size_MHz": 0.2, "highest_NQR_line_MHz": 0.154}, "H5": {"Vzz_1e21_V_per_m2": 2.86, "asymmetry": 0.07, "isotope": "2H", "quadrupole_coupling_size_MHz": 0.197, "highest_NQR_line_MHz": 0.152}, "H6": {"Vzz_1e21_V_per_m2": 2.66, "asymmetry": 0.07, "isotope": "2H", "quadrupole_coupling_size_MHz": 0.184, "highest_NQR_line_MHz": 0.141}, "H7": {"Vzz_1e21_V_per_m2": 2.86, "asymmetry": 0.06, "isotope": "2H", "quadrupole_coupling_size_MHz": 0.198, "highest_NQR_line_MHz": 0.151}, "H8": {"Vzz_1e21_V_per_m2": 2.7, "asymmetry": 0.07, "isotope": "2H", "quadrupole_coupling_size_MHz": 0.186, "highest_NQR_line_MHz": 0.143}, "N1": {"Vzz_1e21_V_per_m2": -9.89, "asymmetry": 0.34, "Vzz_axis": "at 58° to its shortest bond (to C)", "isotope": "14N", "quadrupole_coupling_size_MHz": 4.89, "highest_NQR_line_MHz": 4.08}, "N2": {"Vzz_1e21_V_per_m2": -9.65, "asymmetry": 0.29, "Vzz_axis": "at 58° to its shortest bond (to C)", "isotope": "14N", "quadrupole_coupling_size_MHz": 4.77, "highest_NQR_line_MHz": 3.92}, "Se": {"Vzz_1e21_V_per_m2": -53.4, "asymmetry": 0.62}}}, "structure": {"cell": {"a": 5.673, "b": 8.11, "c": 10.404, "alpha": 105.91, "beta": 105.82, "gamma": 98.24}, "sites": [["C", "2i", 0.0094, 0.4107, 0.2378], ["C", "2i", 0.052, 0.7486, 0.5705], ["C", "2i", 0.1174, 0.9143, 0.2034], ["C", "2i", 0.1862, 0.8568, 0.0835], ["C", "2i", 0.2061, 0.42, 0.3556], ["C", "2i", 0.2292, 0.6868, 0.7834], ["C", "2i", 0.2616, 0.7666, 0.6851], ["C", "2i", 0.3912, 0.7793, 0.093], ["C", "2i", 0.4349, 0.8281, 0.3367], ["C", "2i", 0.4815, 0.2355, 0.7771], ["H", "2i", 0.0417, 0.0242, 0.8014], ["H", "2i", 0.0433, 0.4779, 0.1654], ["H", "2i", 0.0721, 0.8126, 0.4935], ["H", "2i", 0.0814, 0.8729, 0.9858], ["H", "2i", 0.3207, 0.2947, 0.7627], ["H", "2i", 0.395, 0.4955, 0.3762], ["H", "2i", 0.4442, 0.8423, 0.6969], ["H", "2i", 0.4664, 0.1817, 0.5614], ["N", "2i", 0.1786, 0.342, 0.4502], ["N", "2i", 0.237, 0.9014, 0.3287], ["Se", "2i", 0.4834, 0.2951, 0.0606]], "relaxed_in": "r²SCAN+rVV10", "starting_structure": "a measured one from the Crystallography Open Database"}, "ground_state": {"method": "r²SCAN+rVV10", "program": "dft", "energy_above_hull_meV_per_atom": 255, "magnetic_order": "none"}, "notes_on_the_results": {"notes": ["By Löwdin's projections, N1's p orbital along the axis of Vzz holds 1.62 electrons, and the two across it 1.14 each on average; N2's p orbital along the axis of Vzz holds 1.61 electrons, and the two across it 1.14 each on average. These counts move charge from anions to cations, so they compare only between sites with like neighbours, and to about 0.03 electron. In our tests such counts followed large changes of a gradient, but not always those of about 10%."]}, "run_times": {"this_property": ["r²SCAN+rVV10 single point with electric field gradients (42 atoms, 96 k-points): 15 s on 16 vCPUs (AMD EPYC).", "r²SCAN+rVV10 single point (42 atoms, 96 k-points): 25 s on 16 vCPUs (AMD EPYC).", "Together these used 11 vCPU-minutes."]}}